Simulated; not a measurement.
{"formula": "Tl4OF2", "space_group": "I-42m", "property": "effective masses", "method": {"name": "r²SCAN+rVV10 without spin–orbit coupling or phonons, as the bare bands' conductivity masses, averaged over each edge's carriers at 300 K", "program": "The DFT code and BoltzTraP2 26.3.1", "known_error": "In our tests against HSE06 with spin–orbit coupling, r²SCAN's mean masses were 8% off for the electrons of 12 semiconductors and 13% off for the holes of nine, which were mostly too light."}, "notes": ["A carrier's mass is the harmonic mean over directions.", "The distance to the next band is the least at one k-point, among the states within 0.1 eV of the edge.", "Spin–orbit coupling on its heavy atoms can change the masses markedly.", "Coordinates of k are in the reciprocal axes of the conventional cell.", "The remaining notes are on the crystal's structure and ground state.", "The gap in r²SCAN+rVV10 is typically 20 to 30% too narrow, by our tests."], "caution": "The crystal's structure or ground state is in some doubt; see the notes after the results.", "structure": {"cell": {"a": 6.566, "c": 7.297}, "sites": [["Tl", "8i", 0.2517, 0.2517, 0.4132], ["O", "2a", 0, 0, 0], ["F", "4d", 0, 0.5, 0.25]], "relaxed_in": "r²SCAN+rVV10", "starting_structure": "a calculated one from the Alexandria database"}, "values": {"electron_mass_mₑ": 0.28, "electron_masses_by_direction_mₑ": {"in the ab plane": 0.21, "along c": 0.88}, "electron_density_of_states_mass_mₑ": 0.5, "effective_density_of_conduction_states_at_300_K_per_cm3": 8.8e+18, "conduction_bottom_at": "near k = (0, 0, 0.86)", "distance_to_the_next_conduction_band_eV": 0.14, "hole_mass_mₑ": 1.1, "hole_masses_by_direction_mₑ": {"in the ab plane": 0.72, "along c": 43}, "hole_density_of_states_mass_mₑ": 5.7, "effective_density_of_valence_states_at_300_K_per_cm3": 3.4e+20, "valence_top_at": "zone-boundary point k = (0.5, 0, 0.5)", "distance_to_the_next_valence_band_eV": 0.93}, "ground_state": {"method": "r²SCAN+rVV10", "program": "dft", "energy_above_hull_meV_per_atom": 106, "magnetic_order": "none"}, "notes_on_the_results": {"notes": ["The remaining notes are on the crystal's structure and ground state.", "The crystal's relaxation moved far from the starting structure."]}, "run_times": {"this_property": ["r²SCAN+rVV10 single point with band energies, 3 runs (7 atoms, 4×4×4 k-mesh): from 6 s (bands at 2 k-points) to 16 s (bands at 117 k-points) on 4 vCPUs (Intel Xeon), summing to 36 s.", "r²SCAN+rVV10 single point with band energies, 4 runs (7 atoms, 4×4×4 k-mesh): from 10 s to 16 s (both of those: bands at 320 k-points) on 16 vCPUs (Intel Xeon), summing to 50 s.", "BoltzTraP2, band interpolation and Boltzmann transport (7 atoms, 3 bands, 610 irreducible k-points): 18 s on 4 vCPUs (Intel Xeon).", "Together these used 17 vCPU-minutes."]}}